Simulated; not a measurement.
{"formula": "Na2S4O6·2H2O", "space_group": "C2", "property": "electronic permittivity and Born charges", "method": {"name": "HSE06 perturbation theory, with the ions held, on the structure from r²SCAN", "program": "dft", "known_error": "In our tests of HSE06 on 19 crystals without moments, the electronic permittivity was typically 2% from the measured one, and at worst 35% too low, but no tested crystal was molecular or hydrogen-bonded."}, "notes": ["The indices and the reflectance, at normal incidence, hold well below the gap and above the vibrations, and the polarisability is by Clausius and Mossotti's relation. A single permittivity is a mean over directions, and the single index and the reflectance follow from the mean electronic permittivity. The principal indices are listed lowest first, and the birefringence is their spread.", "Tensors have x along a and y in the plane of a and b, and a Born tensor is that of the atom at its site's listed position, with a row for each direction of the field. An element's sites are numbered in the structure's order.", "The structure's stability wasn't tested in HSE06.", "The remaining notes are on the crystal's structure and ground state.", "The gap in r²SCAN is typically 20 to 30% too narrow, by our tests."], "caution": "Some of these results are doubtful; see the notes after them.", "structure": {"cell": {"a": 14.514, "b": 6.331, "c": 5.42, "beta": 105.7}, "sites": [["Na", "4c", 0.2278, 0, 0.4784], ["H", "4c", 0.086, 0.6464, 0.258], ["H", "4c", 0.0975, 0.6559, 0.5519], ["S", "4c", 0.0234, 0.085, 0.8414], ["S", "4c", 0.1343, 0.3193, 0.9168], ["O", "4c", 0.0892, 0.5271, 0.8836], ["O", "4c", 0.1245, 0.7058, 0.4171], ["O", "4c", 0.1813, 0.2672, 0.7183], ["O", "4c", 0.193, 0.2801, 0.1767]], "relaxed_in": "r²SCAN", "starting_structure": "a calculated one from the Materials Project"}, "values": {"electronic_permittivity": 2.47, "refractive_index": 1.57, "principal_refractive_indices": [1.523, 1.534, 1.656], "birefringence": 0.132, "reflectance_below_the_gap": 0.049, "electronic_polarisability_Å3_per_formula_unit": 18.8, "electronic_permittivity_tensor": [[2.62, 0, -0.19], [0, 2.35, 0], [-0.19, 0, 2.44]], "born_charges_e": [{"site": "Na", "mean": 1.22, "tensor": [[1.33, -0.31, 0.04], [-0.1, 1.09, -0.04], [-0.03, -0.02, 1.25]]}, {"site": "H1", "mean": 0.47, "tensor": [[0.32, -0.06, -0.04], [-0.08, 0.53, 0.18], [-0.01, 0.08, 0.55]]}, {"site": "H2", "mean": 0.52, "tensor": [[0.33, 0.01, -0.14], [0.03, 0.52, -0.28], [-0.11, -0.15, 0.72]]}, {"site": "S1", "mean": -0.17, "tensor": [[-0.32, -0.29, -0.13], [0, -0.21, -0.13], [-0.02, 0.17, 0.03]]}, {"site": "S2", "mean": 2.92, "tensor": [[3.31, 0.75, 0.24], [0.11, 2.88, -0.03], [-0.29, -0.32, 2.58]]}, {"site": "O1", "mean": -1.29, "tensor": [[-0.97, -0.23, 0.01], [0.26, -1.93, 0.18], [0.05, 0.28, -0.97]]}, {"site": "O2", "mean": -0.97, "tensor": [[-0.8, 0.09, 0.03], [0.12, -1.02, 0.1], [0.02, 0.09, -1.07]]}, {"site": "O3", "mean": -1.41, "tensor": [[-1.91, -0.06, 0.75], [-0.01, -0.92, -0.03], [0.74, -0.07, -1.41]]}, {"site": "O4", "mean": -1.3, "tensor": [[-1.29, -0.14, -0.76], [-0.06, -0.93, -0.02], [-0.34, 0.15, -1.67]]}]}, "ground_state": {"method": "r²SCAN", "program": "dft", "energy_above_hull_meV_per_atom": 40, "magnetic_order": "none"}, "notes_on_the_results": {"notes": ["Those differ slightly, which adds to the error of any difference between the runs, and can by itself fail a check.", "The field's k-mesh was a little too coarse. So HSE06's response is corrected by two thirds of the change that r²SCAN shows from that mesh to a converged one, since HSE06's electronic permittivity changed by about that share in our tests. Uncorrected, the mean electronic permittivity is 2.46."]}, "run_times": {"this_property": ["HSE06 single point (18 atoms, 15 k-points): 10 s on 16 vCPUs (AMD EPYC).", "HSE06 DFPT permittivity and Born charges with their ground state (18 atoms, 15 k-points): 7.2 min on 16 vCPUs (AMD EPYC).", "r²SCAN DFPT permittivity and Born charges with their ground state (18 atoms, 15 k-points): 28 s on 16 vCPUs (AMD EPYC).", "r²SCAN DFPT permittivity and Born charges with their ground state (18 atoms, 48 k-points, further k-points of its own for the field's response): 22 s on 16 vCPUs (AMD EPYC).", "Together these used 2.2 vCPU-hours."]}}